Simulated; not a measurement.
{"formula": "RbCd(SO4)2", "space_group": "P-3", "property": "orbital make-up of the electronic states", "method": {"name": "r²SCAN, with Löwdin's projections of the states", "program": "our DFT code", "known_error": "In our tests on 61 crystals, our DFT code and VASP agreed within 0.05 eV on a centre and 1 point on a share nine times in ten, but another choice of orbitals often changes a share by 10 to 60% of itself, and typically moves a centre by 0.1 eV, or by 0.3 for an early metal's d and 0.7 for a metal's p."}, "notes": ["Our DFT code projects the states on free atoms' orbitals, made orthogonal by Löwdin's method, and our own script averages over energy, so counts and shares are approximate.", "A shell's centre is the mean energy of the middle 80% of its filled states, over all its element's atoms, and its marks are the means around their 10% and 90% points. Its count includes its share of the bonds, so a formally empty shell has one too.", "What a shell has below the lowest energy that is counted, as in the 2s bands of N, O and F, is left out, so its count can be short.", "In our tests against measurement (in arXiv:1505.05245 and arXiv:2007.11150), r²SCAN put the d states of Zn and Cd 1.6 to 3.2 eV too high.", "Energies are from the Fermi level, and states are counted down to −12 eV, or −17 for Rb 4p and Cd 4d. A shell may have gaps between its marks, so its centre is a mean and needn't be a level. Weight in a distant band can pull a mark far out, and the centre too.", "Densities of states are of both spins, and are converged to about 5%, except beside narrow peaks and in dips. Those at the Fermi level are averaged over about 0.1 eV, so beside a steep edge they take in its tail.", "The empty d shell of Rb isn't projected on, though those of Ca, Sr and Ba are. So the other atoms' figures take in part of that weight, and can read up to about a fifth higher than they would beside one of those three.", "The rest of the states lies in shells that aren't named, such as most elements' outer s, or in no orbital, as between the atoms. Most metals' empty p shells aren't projected on, so their neighbours' counts and shares take in part of that weight.", "These states are calculated without spin–orbit coupling, which would split Rb 4p.", "The remaining notes are on the crystal's structure and ground state.", "Without a U, r²SCAN can turn an insulating oxide or halide with moments into a metal.", "r²SCAN can give a metal moments that are too large, or that the real one lacks, and can choose the wrong order."], "caution": "The crystal's structure or ground state is in some doubt; see the notes after the results.", "values": {"filled_shells": {"Rb 4p": {"electrons_per_atom": 6.0, "centre_eV": -7.94, "lower_mark_eV": -8.0, "upper_mark_eV": -7.7}, "Cd 4d": {"electrons_per_atom": 9.9, "centre_eV": -5.96, "lower_mark_eV": -7.4, "upper_mark_eV": -4.0}, "S 3p": {"electrons_per_atom": 1.2, "centre_eV": -5.82, "lower_mark_eV": -7.2, "upper_mark_eV": -3.5}, "O 2p": {"electrons_per_atom": 4.9, "centre_eV": -2.73, "lower_mark_eV": -6.9, "upper_mark_eV": -0.3}}, "states_at_the_fermi_level_per_eV_per_atom": 0.68, "mean_states_per_eV_per_atom_in_ranges_from_the_fermi_level": {"−1.5 to 0 eV": 0.61, "−0.3 to 0 eV": 1.1, "0 to 0.3 eV": 0.28, "0 to 1.5 eV": 0.055}, "shares_at_the_fermi_level_percent": {"O 2p": 96, "Cd 4d": 3, "the rest": 1}, "states_at_the_fermi_level_per_eV_per_atom_of_its_element": {"Cd 4d": 0.22, "S 3p": 0.002, "O 2p": 0.99}}, "structure": {"cell": {"a": 4.98, "c": 8.556}, "sites": [["Rb", "1a", 0, 0, 0], ["Cd", "1b", 0, 0, 0.5], ["S", "2d", "1/3", "2/3", 0.2764], ["O", "2d", "1/3", "2/3", 0.1056], ["O", "6g", 0.0596, 0.3799, 0.3351]], "relaxed_in": "r²SCAN", "starting_structure": "a calculated one from the Alexandria database"}, "ground_state": {"method": "r²SCAN", "program": "our DFT code", "energy_above_hull_meV_per_atom": 82, "magnetic_order": "ferromagnetic", "kind_of_order_is_decided_in_this_method": false}, "notes_on_the_results": {"notes": ["Within 1.5 eV of the Fermi level the density of states, per eV and atom and averaged over about 0.1 eV, is highest (1.65) at −0.30 eV. It stays above half of that from −0.62 to −0.12 eV. Within 1.5 eV of the Fermi level it is lowest (0.000) at the upper end of that range.", "The remaining notes are on the crystal's structure and ground state.", "The magnetic order is undecided, since a rougher run with opposed spins, which are slight within the atomic spheres, ended near or below parallel spins and wasn't followed up.", "The ground state's Fermi level lies about 0.1 eV below a gap of about 5.2 eV, with 1 hole between them for every 12 atoms."]}, "run_times": {"this_property": ["Our DFT code, r²SCAN single point with density of states (12 atoms, 256 k-points, 1,800-point k-mesh for the density of states, spin-polarised): 24 s on 16 vCPUs (AMD EPYC)."]}}